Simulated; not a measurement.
{"formula": "Ca4Bi2O", "space_group": "I4/mmm", "property": "infrared spectrum", "method": {"name": "r²SCAN+rVV10, from the harmonic vibrations at Γ and the Born charges, with the response to a field in r²SCAN", "program": "dft", "known_error": "In our tests of r²SCAN on 200 measured infrared and Raman lines of 41 crystals, half of the frequencies were within 1.6% and nine in ten within 7%, soft ones worst, but no intensity was compared with a measurement."}, "notes": ["By symmetry, the optical modes are 2A1g + 2Eg, seen in Raman spectra alone; 3A2u + 4Eu, seen in infrared spectra alone; and B2u, seen in neither.", "Only a few kinds of bond are examined in naming a mode's motion, so it may also stretch others.", "The lines are at their harmonic, transverse frequencies. Stability away from Γ wasn't calculated. Intensities are areas, averaged over directions and for a mole of the formula as it's written. A relative one has the largest as 100, and is null where symmetry forbids the line. Brackets give the direction of the field that is absorbed. Only the main shares of the kinetic energy are given.", "The values leave out spin–orbit coupling.", "The remaining notes are on the crystal's structure and ground state.", "Without spin–orbit coupling, the gap in r²SCAN+rVV10 of a compound of Pb, Bi or Po can be far wider than the real one, as it is in PbTe and Bi₂Te₃.", "With spin–orbit coupling a gap in r²SCAN+rVV10 is usually too narrow, so it needn't be nearer the real one than the gap without."], "values": {"infrared_active_lines": 7, "strongest_line_cm-1": 328, "its_intensity_km_per_mol": 1809, "total_intensity_km_per_mol": 3812, "highest_polar_longitudinal_frequency_cm-1": 374, "lines": [{"frequency_cm-1": 63, "symmetry": "Eg", "relative_intensity": null, "raman_active": true, "kinetic_energy": "Bi 93%"}, {"frequency_cm-1": 71, "symmetry": "A2u (∥ c)", "relative_intensity": 31, "raman_active": false, "kinetic_energy": "Ca 55%, O 44%", "motion": "stretches Ca–O"}, {"frequency_cm-1": 92, "symmetry": "A1g", "relative_intensity": null, "raman_active": true, "kinetic_energy": "Bi 98%"}, {"frequency_cm-1": 124, "symmetry": "Eu (⊥ c)", "relative_intensity": 35, "raman_active": false, "kinetic_energy": "Ca 66%, Bi 29%"}, {"frequency_cm-1": 145, "symmetry": "A2u (∥ c)", "relative_intensity": 8, "raman_active": false, "kinetic_energy": "Ca 58%, Bi 29%"}, {"frequency_cm-1": 148, "symmetry": "Eu (⊥ c)", "relative_intensity": 3, "raman_active": false, "kinetic_energy": "Ca 99%"}, {"frequency_cm-1": 150, "symmetry": "Eg", "relative_intensity": null, "raman_active": true, "kinetic_energy": "Ca 93%"}, {"frequency_cm-1": 162, "symmetry": "B2u", "relative_intensity": null, "raman_active": false, "kinetic_energy": "Ca 100%"}, {"frequency_cm-1": 163, "symmetry": "A1g", "relative_intensity": null, "raman_active": true, "kinetic_energy": "Ca 98%"}, {"frequency_cm-1": 246, "symmetry": "Eu (⊥ c)", "relative_intensity": 14, "raman_active": false, "kinetic_energy": "Ca 96%"}, {"frequency_cm-1": 303, "symmetry": "A2u (∥ c)", "relative_intensity": 20, "raman_active": false, "kinetic_energy": "Ca 60%, O 40%"}, {"frequency_cm-1": 328, "symmetry": "Eu (⊥ c)", "relative_intensity": 100, "raman_active": false, "kinetic_energy": "O 87%", "motion": "stretches Ca–O"}]}, "structure": {"cell": {"a": 4.714, "c": 16.432}, "sites": [["Ca", "4c", 0, 0.5, 0], ["Ca", "4e", 0, 0, 0.1632], ["Bi", "4e", 0, 0, 0.3594], ["O", "2a", 0, 0, 0]], "relaxed_in": "r²SCAN+rVV10", "starting_structure": "a calculated one from the Open Quantum Materials Database"}, "ground_state": {"method": "r²SCAN+rVV10", "program": "dft", "energy_above_hull_meV_per_atom": 0, "magnetic_order": "none"}, "notes_on_the_results": {"notes": ["The Born charges, as means over directions and each element's atoms, are 2.28 for Ca, −2.89 for Bi and −3.34 for O. A line's dipole needn't follow from the mean Born charges, since their principal values run from 1.82 to 2.62 for Ca.", "The remaining notes are on the crystal's structure and ground state.", "The crystal's relaxation began in space group I4mm with 7 atoms in the primitive cell, and ended within 0.03 Å of the higher symmetry of space group I4/mmm."]}, "run_times": {"this_property": ["r²SCAN+rVV10 finite-difference Γ-point phonons with their ground state, 2 runs (7 atoms): 65 s (147 k-points) and 2.3 min (512 k-points) on 16 vCPUs (AMD EPYC).", "r²SCAN DFPT permittivity and Born charges with their ground state (7 atoms, 147 k-points, 1,176-point k-mesh for the density and further k-points of its own for the field's response): 68 s on 16 vCPUs (AMD EPYC).", "Together these used 72 vCPU-minutes."]}}